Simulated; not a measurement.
{"formula": "Ba3SrMg2Si4O14", "space_group": "Cm", "property": "piezoelectric response", "method": {"name": "r²SCAN, from the Berry phases and stresses of strained cells, the Born charges and the vibrations at Γ, at 0 K", "program": "dft", "known_error": "In our tests of r²SCAN on three crystals like wurtzite, d₃₃ was 2 to 20% from the measured one, and a soft crystal's coefficients, or those whose electrons' and atoms' parts largely cancel, can be much further off."}, "notes": ["The coefficients are the independent ones of one domain, in Voigt's notation, with x along a and y in the plane of a and b. e is for a held strain, and d for a free crystal. Both change sign in the inverted crystal.", "The remaining notes are on the crystal's structure and ground state.", "The gap in r²SCAN is typically 20 to 30% too narrow, by our tests."], "structure": {"cell": {"a": 11.496, "b": 11.617, "c": 5.345, "beta": 90.53}, "sites": [["Ba", "2a", 0, 0, 0], ["Ba", "4b", 0.1613, 0.3345, 0.9776], ["Sr", "2a", 0.3289, 0, 0.9949], ["Mg", "4b", 0.413, 0.2492, 0.4835], ["Si", "2a", 0.5185, 0, 0.4359], ["Si", "2a", 0.7974, 0, 0.4444], ["Si", "4b", 0.1694, 0.1354, 0.5338], ["O", "2a", 0.1695, 0, 0.6394], ["O", "2a", 0.5114, 0, 0.7358], ["O", "2a", 0.6583, 0, 0.3515], ["O", "2a", 0.8015, 0, 0.7447], ["O", "4b", 0.0522, 0.191, 0.6547], ["O", "4b", 0.173, 0.1354, 0.2332], ["O", "4b", 0.2819, 0.191, 0.6767], ["O", "4b", 0.3521, 0.3863, 0.3103], ["O", "4b", 0.4649, 0.1132, 0.2949]], "relaxed_in": "r²SCAN", "starting_structure": "a calculated one from the Materials Project"}, "values": {"largest_longitudinal_e_C_per_m2": 0.12, "largest_longitudinal_d_pC_per_N": 0.9, "largest_shear_d_pC_per_N": 2.8, "size_of_hydrostatic_d_pC_per_N": 0.8, "largest_longitudinal_g_mV_m_per_N": 13.3, "largest_thickness_coupling_k2_percent": 0.2, "largest_shear_thickness_coupling_k2_percent": 0.4, "largest_clamped_film_e31f_C_per_m2": 0.17, "largest_harvesting_figure_GPa": 0.47, "e_C_per_m2": {"e11": 0.06, "e12": 0.04, "e13": 0.1, "e15": -0.04, "e24": 0.1, "e26": 0.05, "e31": 0.17, "e32": -0.12, "e33": 0.01, "e35": 0.04}, "d_pC_per_N": {"d11": 0.1, "d12": 0.0, "d13": 0.6, "d15": -0.8, "d24": 2.4, "d26": 1.3, "d31": 1.5, "d32": -1.3, "d33": 0.0, "d35": 0.8}, "elastic_constants_GPa": {"C11": 164, "C12": 56.6, "C13": 61.9, "C22": 162, "C23": 61.8, "C33": 137, "C44": 42.9, "C55": 45.3, "C66": 41.9, "C15": -0.3, "C25": -1.2, "C35": -1.9, "C46": -1.4}}, "ground_state": {"method": "r²SCAN", "program": "dft", "energy_above_hull_meV_per_atom": 1, "magnetic_order": "none"}, "notes_on_the_results": {"notes": ["The longitudinal e is largest in size along (x, y, z) = (0.74, 0.00, 0.67), at +0.12 C/m². Of that, −0.05 comes from the electrons with the atoms held, and +0.17 from the atoms' shifts, to which the vibration at 912 cm⁻¹ (56% O and 44% Si, by kinetic energy) gives +0.12.", "A plate's most nearly longitudinal thickness vibration has a coupling k² of up to 0.2%, with the plate's normal along (x, y, z) = (0.70, 0.00, 0.71). Along it, the static permittivity with the cell held is 7.6, and the stiffness against stretching is 149 GPa. A shear thickness vibration's k² is up to 0.4%, with the normal along (x, y, z) = (0.20, 0.97, 0.15). Its motion is along (x, y, z) = (0.53, −0.20, 0.82), with an e of 0.11 C/m² in size and a stiffness at zero field of 42.7 GPa. The static permittivity along that normal is 8.3.", "In a film that its substrate holds in the plane, the transverse coefficient e₃₁,f, which is the charge on its faces for a stretch in the plane, is up to 0.17 C/m² in size, with the film's normal along (x, y, z) = (−0.19, 0.00, 0.98). With that normal, e₃₁,f is +0.17 C/m² for a stretch along (x, y, z) = (0.98, 0.00, 0.19), against −0.12 for one across that. Of the +0.17, −0.04 comes from the electrons with the atoms held, and +0.21 from the atoms' shifts, which follow the vibration at 974 cm⁻¹ (53% O and 47% Si, by kinetic energy). The harvesting figure e₃₁,f²/ε is up to 0.47 GPa, with the normal along (x, y, z) = (−0.19, 0.00, 0.98), where the film's relative permittivity is 7.3.", "In size, the largest longitudinal d is 0.9 pC/N, along (x, y, z) = (0.57, 0.57, 0.59). The largest voltage coefficient g of a plate with electrodes on its faces, which is d over the free crystal's permittivity, both along its normal, is 13.3 mV m/N, along (x, y, z) = (0.56, 0.56, 0.61). The largest shear coefficient of any cut is 2.8 pC/N in size, with the field along (x, y, z) = (−0.14, 0.00, 0.99), and the shear in the plane normal to the field. The hydrostatic coefficient, which is the polarisation that an equal pressure on all sides gives, is 0.8 pC/N in size."]}, "run_times": {"this_property": ["r²SCAN DFPT Γ-point phonons, permittivity and Born charges with their ground state (24 atoms, 24 k-points, further k-points of its own for the field's response): 73 s on 16 vCPUs (AMD EPYC).", "r²SCAN single point with Berry-phase polarisation, 5 runs (24 atoms, 45 k-points): 27 to 29 s each on 4 vCPUs (AMD EPYC), summing to 2.3 min.", "r²SCAN single point with Berry-phase polarisation, 4 runs (24 atoms, 45 k-points): 13 to 14 s each on 16 vCPUs (AMD EPYC), summing to 54 s.", "Together these used 43 vCPU-minutes."]}}